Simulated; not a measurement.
{"material": "amorphous SiO₂/largely crystalline HfO₂ with an oxide layer of 75% Y and 25% Sr", "family": "dipole layers between amorphous silica and largely crystalline hafnia", "design": {"dopant": "Sr", "codopant": "Y", "share": 75}, "added_cations_1e14_per_cm2": {"Sr": 1.81, "Y": 5.44}, "method": "Learned potentials made this structure. NEP89 quenched the two films, and PET-MAD relaxed them, and then, with every mass set to 25 u, melted the middle of the stack at 5000 K, held it at 3200 K for 4.5 ps, cooled it to 1400 K in 9 ps and then to 100 K, and relaxed it. r²SCAN at 500 eV (PAW, Γ point, dipole correction) then relaxed it for up to 12 steps, towards 0.12 eV/Å. Atoms tagged 0 stayed where the potentials put them, and those tagged 2 moved as one body. The undoped stacks' and crystalline oxides' values were calculated beforehand in the DFT code, with the same PAW files. A threshold shift is the vacuum step of a blank, which is the same stack with a layer of HfO₂, less this stack's.", "check_against_measurements": "This method missed its check: for six elements, differences between mean shifts were 0.32 V off, where 0.25 was allowed and predicting no change gives 0.44. That supports a large change's direction, and not its size. The other quantities are unchecked. Measured with Sr alone, in other stacks: the most negative of five caps of unknown dose (Kirsch et al., Applied Physics Letters, 2008), whose shifts were 0.25 to 0.6 V in size (Sivasubramani et al., VLSI Symposium 2007). Measured with Y alone, in other stacks: −0.14 V for 0.1 nm of its oxide, and −0.22 V for 0.7 nm (Zheng et al., IEEE Transactions on Electron Devices, 2022).", "limits": "There is no silicon channel, gate metal or fixed charge, and the layer was put at the interface by hand. The potentials have no explicit long-range electrostatics. PET-MAD's energies favour large dipoles more than r²SCAN's do, so it probably exaggerates differences between layers. The slab's free faces can set its gap. The melt's height is fixed by an assumed volume for each oxide, which the added thickness mostly repeats.", "note": "This is one small glass. Its step scatters from glass to glass by 0.6 to 1.2 V, depending on the layer, so only the mean of many is a prediction. A state's shares are as the DFT code divides it among the atoms, and another division would give other shares.", "zero_of_the_shifts": "The blank only adds HfO₂ to HfO₂, which should shift nothing, yet its vacuum step lies 0.26 ± 0.05 V from that of the stack with no layer, for an unknown cause. So the zero of these shifts is unsure by about that much, and those from the blank were mostly more negative than the measured ones.", "threshold_shift_of_all_cells_V": {"mean": -0.587, "standard_error": 0.08, "cells": 128, "mean_from_the_stack_with_no_layer": -0.322}, "r2SCAN": {"vacuum_step_hafnia_less_silica_eV": -0.636, "slab_gap_eV": 4.207, "highest_filled_state_shares": {"O": 0.95, "Si": 0.0, "Hf": 0.05, "Y": 0.0, "Sr": 0.0}, "lowest_empty_state_shares": {"O": 0.49, "Si": 0.01, "Hf": 0.46, "Y": 0.04, "Sr": 0.0}, "threshold_shift_V": -0.34, "largest_force_left_eV_per_angstrom": 0.183, "dopants": {"Sr": {"effective_coordination_number": 4.77, "oxygen_bond_angstrom": 2.51, "share_of_its_oxygens_on_Si": 0.64, "share_of_its_oxygens_on_Hf": 0.36}, "Y": {"effective_coordination_number": 5.43, "oxygen_bond_angstrom": 2.273, "share_of_its_oxygens_on_Si": 0.37, "share_of_its_oxygens_on_Hf": 0.67}}, "Si_O_Si_bridges": 43, "oxygens_on_one_Si": 10, "O_O_bonds": 0}, "structure_from_the_learned_potentials": {"cell_angstrom": [10.5, 10.5, 29.0], "elements": "O O O O O O Si O Si Si Si O O O O O Si Si Si O O O O O O Si Si Si O O O Si O O O O Si O O O O Si O O O O Si Si O O Si Si O O Si O O O O O Si Si Si Si O O O Si O O O Si O O Hf O O Hf O Hf O O O Hf O Hf O O O O Hf O Hf Hf Hf Hf O O O O O O Hf O O O Hf O Hf O O O O Hf O O Hf Hf O O O Hf O O Hf O Hf O O O Hf Hf O O O Hf Hf O O O O Hf O O O Y Y Y O Y O Sr O Y O O O O O O Y Sr O", "tags": "1011100110110100010100100110001000010111100100001000111100111110010101012111221222212211122121112112112221111211222212122112211221112212211122211111111111111111111", "positions_angstrom": [[8.238, 2.667, 9.847], [5.072, 6.774, 6.501], [4.98, 6.713, 10.048], [8.039, 4.406, 11.749], [0.991, 8.382, 12.016], [7.881, 7.636, 6.164], [1.552, 8.604, 6.507], [5.825, 9.065, 10.543], [4.199, 5.329, 9.772], [4.148, 9.952, 6.339], [8.06, 0.17, 11.749], [3.087, 5.21, 10.965], [2.979, 3.093, 6.408], [5.002, 4.716, 12.906], [3.766, 5.393, 8.231], [9.77, 1.144, 8.596], [4.413, 2.364, 6.64], [6.002, 10.316, 13.758], [8.202, 1.289, 9.0], [3.242, 2.858, 12.3], [1.189, 4.68, 7.99], [5.832, 3.13, 6.332], [3.79, 8.718, 12.016], [2.469, 7.542, 7.371], [9.342, 5.638, 5.443], [0.741, 6.802, 11.659], [4.592, 9.888, 11.292], [9.357, 4.074, 5.89], [6.7, 7.83, 8.356], [0.802, 9.751, 7.37], [1.028, 6.516, 10.058], [0.252, 5.694, 8.851], [4.373, 0.968, 5.792], [9.897, 6.681, 7.851], [2.63, 5.498, 5.908], [7.444, 6.834, 10.679], [3.447, 0.871, 8.793], [10.258, 2.879, 11.871], [0.747, 9.942, 9.995], [7.917, 1.757, 12.202], [9.657, 6.519, 11.907], [7.42, 2.819, 6.612], [1.883, 1.278, 8.61], [4.99, 3.998, 10.332], [0.444, 3.66, 5.802], [4.423, 2.023, 8.228], [1.805, 4.212, 6.534], [0.62, 0.262, 8.609], [7.249, 9.724, 12.801], [3.784, 10.035, 7.932], [9.432, 7.019, 6.311], [6.34, 7.835, 6.778], [1.54, 6.11, 12.876], [9.478, 5.092, 9.724], [6.26, 7.655, 9.884], [1.365, 4.972, 15.168], [8.34, 2.939, 5.204], [7.462, 1.465, 7.545], [3.355, 6.975, 14.569], [3.814, 0.404, 10.297], [4.064, 4.103, 11.767], [8.622, 5.729, 10.956], [1.813, 6.351, 14.513], [3.541, 6.37, 6.956], [8.438, 3.956, 7.288], [7.778, 0.158, 10.107], [2.795, 9.296, 5.634], [8.754, 2.953, 11.361], [5.598, 9.187, 6.214], [9.574, 10.21, 11.96], [0.24, 7.899, 5.767], [0.596, 9.901, 11.59], [7.612, 3.067, 21.778], [1.266, 5.368, 19.339], [2.806, 6.75, 19.321], [6.127, 9.625, 17.674], [7.611, 10.068, 21.779], [3.773, 1.313, 22.275], [9.341, 5.424, 17.249], [1.108, 6.562, 23.37], [7.655, 1.315, 23.735], [10.14, 6.564, 21.977], [10.139, 3.064, 21.979], [7.392, 5.355, 16.605], [2.402, 4.813, 23.747], [1.108, 3.062, 23.371], [3.539, 10.079, 18.21], [9.04, 8.316, 20.103], [1.019, 1.367, 19.992], [7.655, 4.814, 23.734], [6.362, 3.062, 23.365], [3.683, 8.54, 20.21], [9.025, 4.813, 22.263], [1.742, 3.395, 19.687], [4.816, 3.288, 18.594], [7.754, 3.166, 19.672], [10.462, 1.312, 23.791], [8.934, 4.713, 20.156], [1.302, 8.26, 19.209], [5.216, 1.312, 23.796], [8.622, 0.048, 17.682], [3.737, 1.02, 20.231], [1.108, 10.062, 23.371], [10.461, 4.814, 23.793], [2.362, 6.566, 21.789], [7.487, 6.736, 18.366], [9.972, 1.316, 18.544], [6.171, 4.465, 19.791], [2.742, 1.15, 16.731], [10.138, 10.062, 21.98], [1.019, 0.061, 17.787], [4.742, 6.682, 18.616], [4.886, 10.062, 21.983], [6.362, 6.561, 23.364], [2.403, 1.316, 23.748], [5.215, 8.311, 23.796], [5.13, 10.132, 19.501], [9.025, 1.313, 22.263], [0.396, 3.047, 18.14], [2.36, 3.067, 21.788], [7.613, 6.566, 21.778], [6.257, 6.547, 19.9], [2.61, 7.241, 17.333], [2.403, 8.315, 23.745], [3.774, 8.312, 22.274], [6.386, 8.577, 19.952], [8.04, 8.805, 18.47], [5.215, 4.812, 23.796], [7.654, 8.314, 23.733], [5.997, 4.028, 17.195], [2.105, 10.156, 19.704], [1.118, 8.575, 16.98], [10.461, 8.311, 23.793], [4.886, 3.062, 21.983], [8.204, 4.152, 15.226], [6.362, 10.061, 23.365], [9.026, 8.312, 22.263], [9.733, 8.111, 17.454], [6.061, 1.729, 19.121], [6.254, 6.701, 15.692], [4.887, 6.562, 21.982], [3.773, 4.812, 22.275], [2.36, 10.068, 21.789], [3.563, 4.577, 19.992], [4.619, 1.752, 16.719], [4.651, 7.981, 16.544], [9.896, 6.446, 19.124], [10.288, 3.899, 16.201], [5.101, 0.412, 12.499], [6.791, 1.208, 16.918], [8.836, 1.495, 20.171], [5.475, 6.996, 13.25], [2.892, 2.754, 18.209], [2.608, 9.045, 13.799], [1.01, 7.721, 15.02], [5.139, 9.18, 14.52], [6.606, 0.94, 14.724], [8.409, 2.63, 17.808], [1.517, 2.054, 15.384], [1.53, 0.265, 12.586], [1.433, 2.402, 13.196], [6.576, 3.189, 13.776], [2.586, 9.791, 15.823]]}, "structure_after_r2SCAN": {"cell_angstrom": [10.5, 10.5, 29.0], "elements": "O O O O O O Si O Si Si Si O O O O O Si Si Si O O O O O O Si Si Si O O O Si O O O O Si O O O O Si O O O O Si Si O O Si Si O O Si O O O O O Si Si Si Si O O O Si O O O Si O O Hf O O Hf O Hf O O O Hf O Hf O O O O Hf O Hf Hf Hf Hf O O O O O O Hf O O O Hf O Hf O O O O Hf O O Hf Hf O O O Hf O O Hf O Hf O O O Hf Hf O O O Hf Hf O O O O Hf O O O Y Y Y O Y O Sr O Y O O O O O O Y Sr O", "tags": "1011100110110100010100100110001000010111100100001000111100111110010101012111221222212211122121112112112221111211222212122112211221112212211122211111111111111111111", "positions_angstrom": [[8.196, 2.635, 9.88], [5.072, 6.774, 6.501], [5.143, 6.514, 10.107], [7.849, 4.424, 11.656], [0.679, 8.37, 11.99], [7.881, 7.636, 6.164], [1.552, 8.604, 6.507], [5.727, 8.984, 10.485], [4.251, 5.217, 9.743], [4.148, 9.952, 6.339], [7.937, 0.159, 11.679], [3.1, 5.075, 10.88], [2.979, 3.093, 6.408], [4.879, 4.388, 12.837], [3.766, 5.393, 8.231], [9.77, 1.144, 8.596], [4.413, 2.364, 6.64], [5.984, 9.976, 13.643], [8.202, 1.289, 9.0], [3.094, 2.642, 12.062], [1.189, 4.68, 7.99], [5.832, 3.13, 6.332], [3.596, 8.573, 11.798], [2.469, 7.542, 7.371], [9.342, 5.638, 5.443], [0.677, 6.79, 11.597], [4.476, 9.77, 11.231], [9.357, 4.074, 5.89], [6.7, 7.83, 8.356], [0.802, 9.751, 7.37], [1.014, 6.559, 10.015], [0.252, 5.694, 8.851], [4.373, 0.968, 5.792], [9.897, 6.681, 7.851], [2.63, 5.498, 5.908], [7.579, 6.913, 10.647], [3.447, 0.871, 8.793], [9.998, 2.856, 12.023], [0.716, 9.926, 9.98], [7.612, 1.703, 12.18], [9.693, 6.267, 11.969], [7.42, 2.819, 6.612], [1.883, 1.278, 8.61], [4.974, 3.825, 10.224], [0.444, 3.66, 5.802], [4.423, 2.023, 8.228], [1.805, 4.212, 6.534], [0.62, 0.262, 8.609], [7.213, 9.532, 12.602], [3.784, 10.035, 7.932], [9.432, 7.019, 6.311], [6.34, 7.835, 6.778], [1.713, 6.238, 12.69], [9.492, 5.06, 9.696], [6.302, 7.606, 9.886], [1.256, 4.557, 14.658], [8.34, 2.939, 5.204], [7.462, 1.465, 7.545], [3.323, 6.632, 14.536], [3.8, 0.391, 10.285], [3.999, 3.858, 11.618], [8.612, 5.662, 10.928], [1.785, 6.039, 14.343], [3.541, 6.37, 6.956], [8.438, 3.956, 7.288], [7.711, 0.118, 10.031], [2.795, 9.296, 5.634], [8.505, 2.92, 11.46], [5.598, 9.187, 6.214], [9.495, 10.395, 11.902], [0.24, 7.899, 5.767], [0.478, 9.924, 11.567], [7.445, 2.735, 21.519], [1.13, 5.024, 19.105], [2.66, 6.41, 19.09], [5.982, 9.294, 17.478], [7.445, 9.736, 21.52], [3.607, 0.981, 22.016], [9.271, 5.124, 16.952], [0.941, 6.23, 23.111], [7.489, 0.983, 23.476], [9.973, 6.232, 21.717], [9.972, 2.732, 21.719], [7.294, 5.05, 16.366], [2.236, 4.481, 23.487], [0.942, 2.73, 23.112], [3.397, 9.774, 17.946], [8.899, 7.976, 19.858], [0.866, 1.065, 19.744], [7.488, 4.483, 23.474], [6.196, 2.73, 23.106], [3.547, 8.224, 19.938], [8.859, 4.481, 22.004], [1.621, 3.044, 19.402], [4.692, 3.131, 18.36], [7.608, 2.823, 19.431], [10.295, 0.981, 23.532], [8.773, 4.378, 19.89], [1.162, 7.928, 18.979], [5.049, 0.98, 23.537], [8.486, -0.274, 17.482], [3.575, 0.656, 19.988], [0.942, 9.73, 23.112], [10.295, 4.482, 23.533], [2.195, 6.234, 21.53], [7.373, 6.391, 18.14], [9.85, 1.013, 18.287], [6.047, 4.163, 19.531], [2.643, 0.83, 16.447], [9.971, 9.73, 21.72], [0.863, -0.276, 17.574], [4.604, 6.319, 18.399], [4.72, 9.731, 21.724], [6.196, 6.23, 23.105], [2.236, 0.984, 23.488], [5.048, 7.98, 23.537], [4.951, 9.764, 19.281], [8.859, 0.981, 22.004], [0.278, 2.743, 17.866], [2.194, 2.735, 21.529], [7.446, 6.234, 21.519], [6.138, 6.236, 19.68], [2.46, 6.883, 17.129], [2.236, 7.983, 23.486], [3.608, 7.98, 22.014], [6.245, 8.235, 19.726], [7.909, 8.469, 18.235], [5.049, 4.48, 23.537], [7.488, 7.982, 23.474], [5.788, 3.741, 16.833], [1.947, 9.844, 19.448], [0.981, 8.247, 16.784], [10.294, 7.979, 23.534], [4.72, 2.73, 21.724], [8.004, 3.799, 15.012], [6.196, 9.729, 23.106], [8.859, 7.98, 22.004], [9.585, 7.792, 17.221], [5.847, 1.502, 18.811], [6.178, 6.391, 15.468], [4.72, 6.23, 21.722], [3.607, 4.48, 22.016], [2.194, 9.737, 21.53], [3.421, 4.257, 19.738], [4.472, 1.39, 16.089], [4.512, 7.614, 16.32], [9.76, 6.102, 18.874], [10.1, 3.553, 15.902], [4.996, 0.18, 12.515], [6.668, 0.825, 16.766], [8.692, 1.166, 19.907], [5.412, 6.648, 13.075], [2.842, 2.373, 17.967], [2.429, 8.722, 13.584], [0.894, 7.31, 14.902], [5.126, 8.8, 14.333], [6.673, 0.513, 14.634], [8.269, 2.328, 17.558], [1.334, 1.786, 15.246], [1.482, 0.168, 12.57], [1.313, 2.361, 13.124], [5.867, 2.778, 14.202], [2.398, 9.454, 15.592]]}, "run_times": ["melt and quench of 2 cells with the learned potential PET-MAD, 64 runs (163 atoms): 2,223 to 6,086 s each on 4 vCPUs (AMD EPYC, Intel Xeon).", "r²SCAN relaxation, 128 runs (163 atoms): 107 to 1,267 s each on 16 vCPUs (AMD EPYC, Intel Xeon).", "HSE06 single point, 4 runs (163 atoms): 440 to 743 s each on 16 vCPUs (AMD EPYC)."]}